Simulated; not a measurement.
{"formula": "Ta2Ge", "space_group": "Pnma", "property": "dilute substitutional solute", "of": {"solute": "Pd"}, "method": {"name": "r²SCAN supercell, relaxed in a fixed cell and corrected for its strain", "program": "dft", "known_error": "In pure non-magnetic metals, plain r²SCAN missed 22 measured heats of solution by 0.13 eV on average and up to 0.5, 32 changes of volume by 0.6 Å³ and up to 3.8, with transition metals' the worst, and 18 bindings with a vacancy by 0.07 eV and up to 0.2, and all three heats at saturation were 0.3 to 0.7 eV too high; no compound was checked."}, "notes": ["One atom of Pd took the place of one of Ge or Ta in a supercell of 48 atoms that repeats every 9.8 Å, and the atoms were relaxed in the fixed cell. Each of three unlike sites was calculated.", "An element's sites are numbered in the order in which the structure lists them.", "The values leave out spin–orbit coupling."], "structure": {"cell": {"a": 6.804, "b": 3.522, "c": 8.443}, "sites": [["Ta", "4c", 0.0444, 0.25, 0.169], ["Ta", "4c", 0.1393, 0.25, 0.563], ["Ge", "4c", 0.2493, 0.25, 0.8584]], "relaxed_in": "r²SCAN", "starting_structure": "a calculated one from the Open Quantum Materials Database"}, "values": {"replaces": "Ge", "heat_of_solution_from_its_element_eV": 0.17, "chemical_potential_of_the_replaced_atom_for_that_heat_from_its_element_eV": -0.87, "heat_of_solution_at_saturation_eV": 0.78, "change_of_volume_Å3_per_solute_atom": 2.0}, "ground_state": {"method": "r²SCAN", "program": "dft", "energy_above_hull_meV_per_atom": 6, "magnetic_order": "none"}, "notes_on_the_results": {"notes": ["Its heat of solution on Ge is 0.17 eV, counted from fcc Pd (space group Fm-3m, ferromagnetic in r²SCAN, unlike the real metal; the moments lower that metal by about 10 meV per Pd atom). That is for the growth of the host that favours the solute most, with a chemical potential, counted from the element at 0 K, of −0.87 eV for Ge, in equilibrium with solid Ta₅Ge₃ from our own calculations and solid Ta₃Ge from the Materials Project. The heat would be 0.78 eV on Ta2 and 1.15 eV on Ta1, in the growth that favours each. At saturation the heat on Ge is 0.78 eV, with chemical potentials, counted from the elements at 0 K, of −0.61 eV for Pd and −0.87 eV for Ge, in equilibrium with solid Ta₅Ge₃ from our own calculations, solid Ta₃Ge from the Materials Project and solid TaPd₂ from the Materials Project. That heat depends on how stable solid Ta₅Ge₃ really is, for which only a predicted structure was used. The higher the heat at saturation, the less dissolves.", "With the Pd on Ge, relaxing moves the nearest atoms: 9 Ta by 0.03 Å outwards on average. The Pd ends 0.04 Å off the site, and as nearest neighbours has 9 Ta at 2.61 to 2.96 Å. By the cell's stress and the host's bulk modulus, each atom of Pd would swell the crystal by 2.0 Å³, or 12% of a mean atom's volume. The Pd has next to no moment.", "On Ta2 the Pd would change the volume by −2.0 Å³, and has 4 Ge at 2.48 to 2.79 Å and 4 Ta at 2.89 Å. On Ta1 it would change the volume by +1.9 Å³, ends 0.67 Å off the site, and has 3 Ge at 2.53 to 2.62 Å and 5 Ta at 2.91 to 2.98 Å.", "No site between the atoms was calculated. Each cell was relaxed again after the Pd had been pushed 0.3 Å off its place, so that no symmetry could hold it. That gained no more than 0.02 eV. A lower form may still have been missed. Zero-point motion and the entropy of vibrations are left out."]}, "run_times": {"this_property": ["Choice of a supercell: 3 s on 16 vCPUs (AMD EPYC).", "r²SCAN single point, 9 runs: from 12 s (12 atoms, 864 k-points) to 4.8 min (48 atoms, 6×6×6 k-mesh) on 16 vCPUs, summing to 18 min.", "r²SCAN relaxation in a fixed cell, 9 runs (48 atoms, 3×3×3 k-mesh): from 34 s (5 steps) to 99 s (6 steps) on 16 vCPUs, summing to 9.8 min.", "Together these used 7.5 vCPU-hours.", "Its runs, timed or not, include those on the perfect crystal, but not any shared ones behind its elements' energies and its competing phases."]}}